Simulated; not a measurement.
{"formula": "RuAsTe", "space_group": "P2_1/c", "property": "self-trapping of a carrier as a small polaron", "of": {"carrier": "electron"}, "method": {"name": "r²SCAN supercell at one k-point, searched from several distortions in PBEsol, with the carrier's self-interaction avoided by taking its energy from an orbital of the distorted, neutral cell and its forces from a run with a twentieth of it", "program": "VASP 6.6.1, with our DFT code for the permittivities", "known_error": "In 34 cases in oxides and halides, of which only three were free holes, it agreed with measurement on whether a carrier traps itself."}, "notes": ["A starting distortion around a single atom was calculated for Ru and As, and for no other element.", "The values leave out spin–orbit coupling."], "caution": "The crystal's structure or ground state is in some doubt; see the notes after the results.", "values": {"trapping_energy_eV": 0.0}, "structure": {"cell": {"a": 6.396, "b": 6.327, "c": 6.439, "beta": 113.39}, "sites": [["Ru", "4e", 0.215, 0.009, 0.2056], ["As", "4e", 0.1462, 0.1436, 0.8309], ["Te", "4e", 0.344, 0.6247, 0.134]], "relaxed_in": "r²SCAN", "starting_structure": "a calculated one from the Materials Project"}, "ground_state": {"method": "r²SCAN", "program": "our DFT code", "energy_above_hull_meV_per_atom": 0, "magnetic_order": "none"}, "notes_on_the_results": {"notes": ["The supercell has 48 atoms, and its images lie 9.5 Å apart. In that cell, at one mean-value k-point, away from Γ, VASP relaxed four starting distortions with PBEsol, in which none bound the electron, and then the likeliest of them with r²SCAN. In r²SCAN, at that k-point, the undistorted cell's lowest empty orbital is 74% on Ru, 14% on Te and 12% on As, counting only what lies within spheres about the atoms, which would miss much of it if it is s-like.", "No self-trapped electron was found. From the likeliest starting structure it spread too far to count as localised in both functionals, even when the forces that it exerts on the atoms were artificially increased. So the trapping energy is given as 0. A large polaron, wider than the cell, isn't ruled out.", "The remaining notes are on the crystal's structure and ground state.", "Without spin–orbit coupling, a narrow gap in r²SCAN of a compound of Sb, Te, Hg or Tl can be too wide as well as too narrow."]}, "run_times": {"this_property": ["Our DFT code, r²SCAN single point (12 atoms, 40 k-points): 11 s on 4 vCPUs (Intel Xeon 6975P-C).", "Our DFT code, r²SCAN DFPT Γ-point phonons, permittivity and Born charges with their ground state (12 atoms, 96 k-points, further k-points of its own for the field's response): 6 s on one H100 GPU."]}}